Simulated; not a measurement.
{"formula": "GdBrF2", "space_group": "R-3m", "property": "electric field gradients and quadrupole couplings", "method": {"name": "r²SCAN+rVV10", "program": "dft", "known_error": "In our tests on 74 crystals, none a known magnet or with a U, 83 quadrupole couplings lay typically 10% from the measured ones, but small ones can be far off, and in four salts with nearly degenerate d orbitals Fe's Mössbauer splittings were mostly 1.6 to 3 times too large."}, "notes": ["The gradients are for atoms at rest. Vzz is the tensor's principal value of largest size. A coupling is the size of eQVzz/h, for the isotope's tabulated quadrupole moment Q (Stone, IAEA, INDC(NDS)-0833, 2021). A site's number counts its element's sites in the structure's order.", "Spin–orbit coupling is left out, which can move the gradients at and beside Gd. In our tests it moved some heavy elements' by next to nothing, and Bi's in Bi₂Se₃ by over half.", "The gradient at Gd is less sure than the known error says: in our tests on three metals, Gd's was 0.4 to 1.6 times the measured one.", "The gradients are those of the magnetic state, whose order, uneven filling of the orbitals or slight distortion can give a site a gradient or an asymmetry that the structure's symmetry forbids. Where it makes a site's atoms differ, the largest is given. An NQR line leaves out the hyperfine field of that order, which would split it.", "The remaining notes are on the crystal's structure and ground state.", "The gap of a halide in r²SCAN+rVV10 is typically 25 to 35% too narrow, by our tests.", "r²SCAN+rVV10 can choose the wrong magnetic order, or give one to a crystal that really has none."], "caution": "The crystal's structure or ground state is in some doubt; see the notes after the results.", "values": {"sites": {"Gd": {"Vzz_1e21_V_per_m2": 6.0, "asymmetry": 0.0, "isotope": "155Gd", "quadrupole_coupling_size_MHz": 184, "highest_NQR_line_MHz": 92.2}, "Br": {"Vzz_1e21_V_per_m2": -1.7, "asymmetry": 0.0, "Vzz_axis": "along c (towards a neighbouring F)", "isotope": "79Br", "quadrupole_coupling_size_MHz": 12.7, "highest_NQR_line_MHz": 6.35}, "F1": {"Vzz_1e21_V_per_m2": 2.15, "asymmetry": 0.0}, "F2": {"Vzz_1e21_V_per_m2": -4.02, "asymmetry": 0.0}}}, "structure": {"cell": {"a": 3.989, "c": 31.385}, "sites": [["Gd", "6c", 0, 0, 0.1125], ["Br", "6c", 0, 0, 0.2833], ["F", "6c", 0, 0, 0.1856], ["F", "6c", 0, 0, 0.4511]], "relaxed_in": "r²SCAN+rVV10", "starting_structure": "a calculated one, made by putting other elements into a structure from the Materials Project or the Crystallography Open Database and relaxing it with the learned potential PET-OMat"}, "ground_state": {"method": "r²SCAN+rVV10", "program": "dft", "energy_above_hull_meV_per_atom": 0, "magnetic_order": "ferromagnetic", "kind_of_order_is_decided_in_this_method": false}, "notes_on_the_results": {"notes": ["By Löwdin's projections, Br's p orbital along the axis of Vzz holds 1.80 electrons, and the two across it 1.79 each on average. These counts move charge from anions to cations, so they compare only between sites with like neighbours, and to about 0.03 electron. In our tests an imbalance of under 0.2 electron followed the gradient poorly.", "The remaining notes are on the crystal's structure and ground state.", "The magnetic order is undecided, since the lowest states are too close to rank with confidence."]}, "run_times": {"this_property": ["r²SCAN+rVV10 single point with electric field gradients (8 atoms, 338 k-points, spin-polarised): 80 s on 4 vCPUs (Intel Xeon).", "r²SCAN+rVV10 single point (8 atoms, 338 k-points, spin-polarised): 41 s on 4 vCPUs (AMD EPYC).", "Together these used 8.1 vCPU-minutes."]}}